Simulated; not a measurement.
{"formula": "Li5FeBr8", "space_group": "Cmmm", "property": "magnetic ground state among collinear orders", "method": {"name": "r²SCAN+U (U = 2.5 eV on Fe)", "program": "dft", "known_error": "On oxides and halides with a U in our tests, it told rightly whether a magnet has a net moment or is an antiferromagnet in 158 of 184, missed measured ordered moments by 0.3 μB on average, and gave an order to 10 of 11 that really have none. Its competing phases and elements may have used any of our builds. Put on one zero, their energies agreed within 0.13 meV per atom in nine of ten, but about one magnetic run in fifty ended in another state."}, "notes": ["The moments are spins alone, and a site's is that within a sphere whose radius is about 0.4 of its atom's shortest bond.", "A label such as Br2 counts that element's sites, in the structure's order.", "In our tests on five chlorides and bromides, the gap in r²SCAN with a U was up to 1.5 eV too narrow."], "caution": "Some of these results are doubtful; see the notes after them.", "structure": {"cell": {"a": 7.752, "b": 10.878, "c": 7.729}, "sites": [["Li", "2a", 0, 0, 0], ["Li", "8m", 0.25, 0.25, 0.2333], ["Fe", "2d", 0, 0, 0.5], ["Br", "4i", 0, 0.2505, 0], ["Br", "4j", 0, 0.2368, 0.5], ["Br", "8o", 0.2345, 0, 0.2654]], "relaxed_in": "r²SCAN+U (U = 2.5 eV on Fe)", "starting_structure": "a guess, made by putting other elements into a structure that a learned potential had relaxed, and scaling its cell"}, "values": {"magnetic_order": "antiferromagnetic", "kind_of_order_is_decided_in_this_method": true, "net_moment_μB_per_formula_unit": 0.0, "site_moments_μB": {"Fe": [4.03, -4.03], "Br2": [0.1, -0.1], "Br3": [0.1, -0.1]}, "list_of_orders": [{"order": "the ground state's order (spins opposed in half of the Fe–Fe pairs at 6.68 Å and all at 7.73 Å)", "energy_meV_per_magnetic_atom": -3.4}, {"order": "spins opposed in all of the Fe–Fe pairs at 6.68 Å and all at 7.73 Å", "energy_meV_per_magnetic_atom": -2.7}, {"order": "spins opposed in half of the Fe–Fe pairs at 6.68 Å and none at 7.73 Å", "energy_meV_per_magnetic_atom": -1.9}, {"order": "spins opposed in none of the Fe–Fe pairs at 6.68 Å and all at 7.73 Å", "energy_meV_per_magnetic_atom": -1.7}, {"order": "parallel spins", "energy_meV_per_magnetic_atom": 0}]}, "ground_state": {"method": "r²SCAN+U", "program": "dft", "energy_above_hull_meV_per_atom": 4}, "notes_on_the_results": {"notes": ["By their coarse meshes of k-points, the list's energies can be several meV off.", "Spins are opposed in half of the Fe–Fe pairs at 6.68 Å and in all at 7.73 Å. The spins form alternating (111) layers, 4.9 Å apart. With its spins parallel, the net moment is 5.00 μB per formula unit, which counts the spin outside the spheres too.", "This is the lowest state found from seven collinear starts. The list's distances and energies, per Fe, are from rougher runs with fewer k-points, on the structure relaxed from parallel spins. With the full k-points, and relaxed only where that promised a gain, this state lies 3.4 meV per Fe below parallel spins. Relaxing this order promised next to no gain, so its structure is the one to which the parallel start relaxed. The list leaves out further states, from −1.3 up."]}}